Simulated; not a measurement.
{"formula": "SrB2O4", "space_group": "Pbcn", "property": "point defect", "of": {"defect": "interstitial H"}, "method": {"name": "DD-RSH-CAM supercell at one k-point, with the atoms held where r²SCAN left them after a search in PBEsol, and corrected for its size", "program": "VASP 6.6.1, with our DFT code for the band gap and the permittivities, and pydefect 0.10.1 for the correction", "known_error": "Hydrogen's levels were 0.13 eV from measured ones on average in eight semiconductors, though in wide gaps it came out deep where a shallow state is also seen."}, "notes": ["Charges from +1 to −1 were calculated, in a supercell of 112 atoms whose images lie 10.9 Å apart. There, at one mean-value k-point, away from Γ, VASP relaxed eleven defect structures with PBEsol, and then, with r²SCAN, the best at each charge that the defect held. A relaxation stops, often at its first step in the second functional, once it is predicted to gain under 4 meV more in the first or 8 meV in the second, and that gain is counted. One that runs out of steps may have up to 50 meV left. The size correction (after Kumagai and Oba) uses a static permittivity of 5.4 to 7.4 by axis.", "Only its likeliest places were calculated, so a lower one may have been missed. Only the nearest neighbours are listed, so longer bonds may be left out.", "In our tests on nine oxides of Zn, Cd or main-group metals, DD-RSH-CAM's gap was always wider than the measured one, by 0.7 eV on average. So this gap may be too wide, and levels may lie nearer one edge or both than is given.", "The remaining notes are on the crystal's structure and ground state.", "A real form can lie above another if it is made at high pressure or temperature. DFT can also misrank two forms, as r²SCAN puts rutile above anatase, and hcp Co above bcc.", "The gap in r²SCAN is typically 20 to 30% too narrow, by our tests."], "values": {"host_band_gap_eV": 9.38, "stable_charges": [1, -1], "transition_levels": [{"charges": "+1/-1", "above_valence_band_eV": 5.99, "below_conduction_band_eV": 3.38}]}, "structure": {"cell": {"a": 12.033, "b": 4.343, "c": 6.583}, "sites": [["Sr", "4c", 0, 0.2382, 0.25], ["B", "8d", 0.1943, 0.3305, 0.6262], ["O", "8d", 0.091, 0.2364, 0.5944], ["O", "8d", 0.2112, 0.3503, 0.1471]], "relaxed_in": "r²SCAN", "starting_structure": "a measured one from the Crystallography Open Database"}, "ground_state": {"method": "r²SCAN", "program": "our DFT code", "energy_above_hull_meV_per_atom": 7, "magnetic_order": "none"}, "notes_on_the_results": {"notes": ["VASP then ran DD-RSH-CAM on three of the defect's structures and on the perfect cell, with the atoms held. Those are the states that were stable in r²SCAN or might become so, and the hybrid hasn't tested any other charge. The valence-band top is the perfect cell's highest level, moved by r²SCAN's step from its k-point to the true top, and the gap of 9.4 eV is DD-RSH-CAM's by our DFT code. DD-RSH-CAM's share of exact exchange falls from 100% at short range to 38% at long range, which is the inverse of the crystal's electronic permittivity, and is half way between at 0.3 Å.", "As the Fermi level rises through the gap, the defect's charge goes from +1 to −1. (+1/−1) lies 5.99 eV above the valence-band top and 3.38 eV below the conduction-band bottom. It takes more than one electron at once (negative U), and there the charge 0 lies 1.48 eV higher.", "Counting from the valence-band top, the study from r²SCAN's energies, in HSE06's gap of 6.8 eV, has (+1/−1) at 3.96 eV. That puts (+1/−1) 2.87 eV below HSE06's conduction-band bottom.", "At a charge of +1, it has 1 O at 1.02 Å. At a charge of −1, it has 1 B at 1.26 Å.", "The remaining notes are on the crystal's structure and ground state.", "The crystal lies 7 meV per atom above another structure of this formula, one built by analogy with a form of SrB₂S₄, in space group P2_1/c."]}, "run_times": {"this_property": ["Our DFT code, r²SCAN DFPT permittivity and Born charges with their ground state (28 atoms, 24 k-points, further k-points of its own for the field's response): 3 s on one H100 GPU.", "Our DFT code, RPA@r²SCAN dielectric matrix at one q-point with its ground state (28 atoms, 2 k-points, 1,435 empty bands, 150 eV screening cutoff): 40 s on 16 vCPUs (AMD EPYC).", "Our DFT code, DD-RSH-CAM single point (28 atoms, 30 k-points): 67 s on 16 vCPUs (AMD EPYC).", "Our DFT code, DD-RSH-CAM's screened stand-in single point with band energies (28 atoms, 30 k-points, bands at 1 k-point): 95 s on 16 vCPUs (AMD EPYC).", "Our DFT code, r²SCAN single point (28 atoms, 24 k-points): 12 s on 4 vCPUs (Intel Xeon 6975P-C).", "Our DFT code, HSE06 single point with band energies (28 atoms, 30 k-points, bands at 1 k-point): 88 s on 16 vCPUs (AMD EPYC).", "Our DFT code, r²SCAN single point with band energies (28 atoms, 64 k-points, bands at 4 k-points): 18 s on 4 vCPUs (AMD EPYC).", "Our DFT code, r²SCAN DFPT Γ-point phonons, permittivity and Born charges with their ground state (28 atoms, 24 k-points, further k-points of its own for the field's response): 5 s on one H100 GPU.", "pydefect, finite-size charge corrections, 13 runs: 2 to 4 s each on 4 vCPUs (AMD EPYC), summing to 32 s.", "Its runs, timed or not, include those on the perfect crystal, and the semilocal search for the defect's structures."]}}